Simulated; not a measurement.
{"formula": "Ag13In2", "space_group": "P-1", "property": "relaxed structure and formation energy", "method": {"name": "r²SCAN", "program": "dft", "known_error": "On alloys and other crystals with few anions or none in our tests, it missed measured formation enthalpies by 0.05 eV per atom and volumes by 1.5% on average. Its competing phases and elements may have used any of our builds. Put on one zero, their energies agreed within 0.13 meV per atom in nine of ten, but about one magnetic run in fifty ended in another state."}, "notes": ["A learned potential took the relaxation's first steps, and DFT finished it. No distortion of lower symmetry was looked for, except any that an order of spins or orbitals brings, so the crystal may be unstable against one.", "The hull is built from a list of measured and predicted phases of these elements, in the same method. Most of those were relaxed by a learned potential and then loosely by DFT, which in a few left the potential's cell as it was.", "In our tests the cohesive energies of 22 transition metals missed by 0.4 eV per atom on average, and a compound carries its elements' errors in proportion.", "The states at the Fermi level are averaged over about 0.1 eV.", "A label such as Ag1 counts that element's sites, in the structure's order.", "The formation energy is relative to fcc Ag and tetragonal In.", "Our list of phases has no other structure of this formula, so none was compared."], "structure": {"cell": {"a": 5.079, "b": 7.205, "c": 7.777, "alpha": 108.52, "beta": 96.31, "gamma": 89.59}, "sites": [["Ag", "1a", 0, 0, 0], ["Ag", "2i", 0.1361, 0.2683, 0.8023], ["Ag", "2i", 0.2011, 0.4035, 0.1953], ["Ag", "2i", 0.271, 0.5331, 0.6028], ["Ag", "2i", 0.334, 0.6661, 0.0007], ["Ag", "2i", 0.3968, 0.7981, 0.3989], ["Ag", "2i", 0.4656, 0.9335, 0.8039], ["In", "2i", 0.072, 0.1408, 0.3952]], "relaxed_in": "r²SCAN", "before_relaxation": {"source": "a calculated one from the Alexandria database", "space_group": "P-1", "cell": {"a": 5.097, "b": 7.283, "c": 7.901, "alpha": 107.65, "beta": 96.35, "gamma": 90.54}, "sites": [["Ag", "1a", 0, 0, 0], ["Ag", "2i", 0.1358, 0.2677, 0.802], ["Ag", "2i", 0.2014, 0.4039, 0.1946], ["Ag", "2i", 0.2697, 0.5328, 0.6023], ["Ag", "2i", 0.3337, 0.6664, 0.0002], ["Ag", "2i", 0.3967, 0.7982, 0.3991], ["Ag", "2i", 0.4665, 0.9346, 0.8041], ["In", "2i", 0.0705, 0.1413, 0.394]]}}, "values": {"formation_energy_eV_per_atom": -0.025, "energy_above_hull_meV_per_atom": 8, "cohesive_energy_eV_per_atom": 2.83, "band_gap_eV": 0.0, "states_at_fermi_level_per_eV_per_atom": 0.27, "unenhanced_sommerfeld_coefficient_mJ_per_K2_per_mol_of_atoms": 0.63, "density_g_per_cm3": 10.11, "volume_Å3_per_atom": 17.87, "magnetic_order": "none", "dimensions_of_bonding": 3, "is_polar": false, "nearest_neighbours_Å": {"Ag–Ag": 2.87, "Ag–In": 2.9}, "neighbours": {"Ag1": "2 In at 2.90 Å and 10 Ag at 2.91 to 2.95 Å [cuboctahedron]", "Ag2 and Ag7": "10 Ag at 2.87 to 2.99 Å and 2 In at 2.91 to 3.00 Å [cuboctahedron]", "Ag3": "11 Ag at 2.88 to 2.99 Å and 1 In at 2.92 Å [cuboctahedron]", "Ag4": "2 In at 2.90 and 2.91 Å and 10 Ag at 2.91 to 2.99 Å [cuboctahedron]", "Ag5": "12 Ag at 2.90 to 2.94 Å [cuboctahedron]", "Ag6": "9 Ag at 2.90 to 2.99 Å and 3 In (1 at 2.94 and 2 at 2.97 Å) [cuboctahedron]", "In": "11 Ag at 2.90 to 3.00 Å and 1 In at 3.11 Å [cuboctahedron]"}, "lowest_mixture_of_other_formulas": [{"formula": "Ag7In", "space_group": "Fm-3m", "share_of_atoms": 0.8, "formation_energy_eV_per_atom": -0.032, "structure_is_from": "Alexandria"}, {"formula": "Ag5In", "space_group": "C2/m", "share_of_atoms": 0.2, "formation_energy_eV_per_atom": -0.04, "structure_is_from": "Alexandria"}], "energy_above_that_mixture_meV_per_atom": 8}, "notes_on_the_results": {"notes": ["The relaxed crystal is itself among the listed phases, one from Alexandria.", "No lower state came from starting with parallel spins."]}, "run_times": {"relaxation_and_ground_state": ["The learned potential PET-MAD, first guess at the structure, which DFT may not use (15 atoms): 12 s on 4 vCPUs (AMD EPYC).", "r²SCAN single point (15 atoms, 36 k-points, spin-polarised): 27 s on 4 vCPUs (AMD EPYC).", "r²SCAN single point, 4 runs (15 atoms): from 9 s (128 k-points, light settings) to 65 s (350 k-points) on 16 vCPUs (AMD EPYC), summing to 1.8 min.", "r²SCAN relaxation, 2 runs (15 atoms, 5 steps): 19 s (160 k-points) and 46 s (350 k-points) on 16 vCPUs (AMD EPYC).", "r²SCAN single point with band energies (15 atoms, 180 k-points, bands at 466 k-points): 38 s on 16 vCPUs (AMD EPYC).", "Together these used 59 vCPU-minutes."]}}